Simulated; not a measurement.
{"formula": "Ba2InAlO5", "space_group": "P6_3/mmc", "property": "surface energy and band edges", "of": {"face": "(1 0 -1 0)", "termination": "half a plane of O, with Ba3In2O2 at 0.86 Å, 4 O at 1.71 Å and Ba2Al4O4 at 2.54 Å beneath it as cut"}, "method": {"name": "r²SCAN on a slab, with HSE06 for the band edges that are marked so", "program": "dft", "known_error": "In our tests on ten faces, ionisation energies were on average 0.4 eV off in HSE06 and 0.8 in r²SCAN, and up to 1.1 and 1.7 too low (MgO), and seven faces' affinities 0.3 and 0.4 eV off on average, and up to 0.9 and 1.2; the surface energy is untested."}, "notes": ["The cut leaves half of one plane on each side, and a face that ends in a whole plane can have very different values.", "The slab is bare and stoichiometric. A learned potential (PET-OMat) chose its cut and starting positions, from which r²SCAN relaxed it, with its middle held. A reconstruction may have been missed.", "The remaining notes are on the crystal's structure and ground state.", "A real form can lie above another if it is made at high pressure or temperature. DFT can also misrank two forms, as r²SCAN puts rutile above anatase, and hcp Co above bcc.", "The gap of an oxide of Zn, Cd, In or tetravalent Sn in r²SCAN is often half the real one."], "caution": "Some of these results are doubtful; see the notes after them.", "values": {"surface_energy_J_per_m2": 0.97, "ionisation_energy_eV": 5.32, "electron_affinity_eV": 2.84, "ionisation_energy_hse06_eV": 6.0, "electron_affinity_hse06_eV": 2.58, "gap_at_face_eV": 2.48, "tensile_surface_stress_averaged_over_directions_N_per_m": 1.2, "outer_atoms_move_out_from_slab_middle_A": {"O": 0.54}}, "structure": {"cell": {"a": 5.86, "c": 19.765}, "sites": [["Ba", "2a", 0, 0, 0], ["Ba", "2c", "1/3", "2/3", 0.25], ["Ba", "4f", "1/3", "2/3", 0.6057], ["In", "4f", "1/3", "2/3", 0.0667], ["Al", "4e", 0, 0, 0.1631], ["O", "2b", 0, 0, 0.25], ["O", "6g", 0.5, 0, 0], ["O", "12k", 0.1633, 0.3266, 0.1338]], "relaxed_in": "r²SCAN", "starting_structure": "a measured one from the Crystallography Open Database", "slab": {"atoms": 144, "thickness_A": 20.3, "surface_cell": {"a": 5.86, "b": 19.77, "gamma": 90.0}}}, "ground_state": {"method": "r²SCAN", "program": "dft", "energy_above_hull_meV_per_atom": 18, "magnetic_order": "none"}, "notes_on_the_results": {"notes": ["Relaxing moves O atoms by up to 1.3 Å, so the values are of a face that has rearranged, and may no longer end as it was cut.", "The surface stress isn't converged with thickness: a thinner slab gives 0.9 N/m.", "The cut breaks 17.3 Ba–O (2.69 to 2.98 Å) and 6.9 In–O (2.14 to 2.18 Å) bonds per nm², besides 1.7 Ba–O (3.38 Å) contacts, for the two new faces together.", "The remaining notes are on the crystal's structure and ground state.", "The crystal lies 18 meV per atom above another structure of this formula, one built by analogy with a form of Ba₂InGaO₅, in space group Imma."]}, "run_times": {"this_property": ["The learned potential PET-OMat, first guess at the structure, which DFT may not use (36 atoms): 12 s on 4 vCPUs (AMD EPYC).", "The learned potential PET-OMat, screening and relaxations of candidate slabs, 5 runs: from 3.1 min (at most 128 atoms, 1 face) to 13 min (at most 200 atoms, 8 faces) on 16 vCPUs, summing to 32 min.", "r²SCAN relaxation in a fixed cell, 6 runs (cell with vacuum): from 15 s (36 atoms, 9 k-points, 6 steps) to 2.0 min (144 atoms, 3 k-points, 9 steps) on 16 vCPUs, summing to 6.0 min.", "r²SCAN single point, 17 runs: from 15 s (72 atoms, 16 k-points) to 19 min (180 atoms, 30 k-points, cell with vacuum) on 16 vCPUs, summing to 53 min.", "r²SCAN single point, 6 runs (36 atoms): from 31 s (32 k-points) to 65 s (40 k-points) on 4 vCPUs (Intel Xeon), summing to 4.5 min.", "r²SCAN single point, 2 runs (180 atoms, 30 k-points, cell with vacuum): 11 to 15 min each on 32 vCPUs (Intel Xeon).", "r²SCAN single point with band energies, 3 runs (cell with vacuum): from 64 s (72 atoms, 16 k-points, bands at 12 k-points) to 7.9 min (144 atoms, 8 k-points, bands at 13 k-points) on 16 vCPUs (Intel Xeon), summing to 16 min.", "r²SCAN single point with band energies (36 atoms, 32 k-points, bands at 1 k-point): 28 s on 4 vCPUs (Intel Xeon).", "HSE06 single point (36 atoms, 32 k-points): 24 s on 32 vCPUs (AMD EPYC).", "HSE06 single point, 3 runs (cell with vacuum): from 34 s (36 atoms, 9 k-points) to 4.5 min (108 atoms, 3 k-points) on 16 vCPUs (Intel Xeon), summing to 8.1 min.", "Together these used 45 vCPU-hours.", "These runs were for 7 cuts of its faces together."]}}